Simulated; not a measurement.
{"formula": "Ca3Ni2O6", "space_group": "I4/mmm", "property": "orbital make-up of the electronic states", "method": {"name": "r²SCAN+U (U = 2.4 eV on Ni), with Löwdin's projections of the states", "program": "our DFT code", "known_error": "In our tests on eleven compounds of Cr to Ni, VASP's U, which acts on other orbitals than our DFT code's, gave the d states 1 to 9 points more of the valence edge, in one made the lowest empty state another band's, and moved the d states' centre up by up to 0.4 eV and the anion's p down by up to 0.6 in the five where those were compared, while another choice of orbitals often changes a share by 10 to 60% of itself."}, "notes": ["Our DFT code projects the states on free atoms' orbitals, made orthogonal by Löwdin's method, and our own script averages over energy, so counts and shares are approximate.", "A shell's centre is the mean energy of the middle 80% of its filled states, over all its element's atoms, and its marks are the means around their 10% and 90% points. Its count includes its share of the bonds, so a formally empty shell has one too.", "What a shell has below the lowest energy that is counted, as in the 2s bands of N, O and F, is left out, so its count can be short.", "Energies are from the Fermi level, and states are counted down to −12 eV. A shell may have gaps between its marks, so its centre is a mean and needn't be a level. Weight in a distant band can pull a mark far out, and the centre too.", "The U lowers the filled states of the shell that it acts on and raises the empty ones, so these figures depend on its size.", "Densities of states are of both spins, and are converged to about 5%, except beside narrow peaks and in dips. Those at the Fermi level are averaged over about 0.1 eV, so beside a steep edge they take in its tail.", "The rest of the states lies in shells that aren't named, such as most elements' outer s, or in no orbital, as between the atoms. Most metals' empty p shells aren't projected on, so their neighbours' counts and shares take in part of that weight.", "The empty d shell of Ca is projected on for the shares, and not for the counts.", "The d shell of Ca is wide enough to take in part of the neighbours' states, so its weight at the Fermi level can be too high.", "The remaining notes are on the crystal's structure and ground state.", "r²SCAN+U can choose the wrong magnetic order, or give one to a crystal that really has none."], "caution": "The crystal's structure or ground state is in some doubt; see the notes after the results.", "structure": {"cell": {"a": 3.702, "c": 18.864}, "sites": [["Ca", "2a", 0, 0, 0], ["Ca", "4e", 0, 0, 0.1817], ["Ni", "4e", 0, 0, 0.4014], ["O", "4e", 0, 0, 0.3008], ["O", "8g", 0, 0.5, 0.0826]], "relaxed_in": "r²SCAN+U (U = 2.4 eV on Ni)", "starting_structure": "a guess, made by putting other elements into a known structure and scaling its cell"}, "values": {"filled_shells": {"Ni 3d": {"electrons_per_atom": 8.1, "centre_eV": -3.59, "lower_mark_eV": -5.6, "upper_mark_eV": -0.9}, "O 2p": {"electrons_per_atom": 5.2, "centre_eV": -2.5, "lower_mark_eV": -5.4, "upper_mark_eV": -0.6}}, "states_at_the_fermi_level_per_eV_per_atom": 0.18, "mean_states_per_eV_per_atom_in_ranges_from_the_fermi_level": {"−1.5 to 0 eV": 0.94, "−0.3 to 0 eV": 0.26, "0 to 0.3 eV": 0.17, "0 to 1.5 eV": 0.089}, "shares_at_the_fermi_level_percent": {"O 2p": 68, "Ni 3d": 26, "Ca 3d": 2, "the rest": 4}, "states_at_the_fermi_level_per_eV_per_atom_of_its_element": {"Ca 3d": 0.015, "Ni 3d": 0.26, "O 2p": 0.23}}, "ground_state": {"method": "r²SCAN+U", "program": "our DFT code", "energy_above_hull_meV_per_atom": 98, "magnetic_order": "antiferromagnetic"}, "notes_on_the_results": {"notes": ["Within 1.5 eV of the Fermi level the density of states, per eV and atom and averaged over about 0.1 eV, is highest (1.33) at −1.00 eV. It stays above half of that from −1.88 to −0.48 eV. Within 1.5 eV of the Fermi level it is lowest (0.046) at +1.45 eV.", "The remaining notes are on the crystal's structure and ground state.", "The crystal lies 98 meV per atom above another structure of this formula, one built by analogy in space group R-3c.", "The Ni ions lie on a symmetry axis and, by a rough count from the net moment, may have their d level partly filled, and no run started from a Jahn–Teller distortion that alternates from ion to ion. So r²SCAN+U could have missed a gap that needs such a distortion, or an order of the orbitals or charges.", "The electrons with a U may settle in several states, and this is the lowest that a search found in this cell.", "The crystal comes out as a metal with its U, which suits insulators: a U favours moments, and an order of charges or orbitals that would open a gap can be missed."]}, "run_times": {"this_property": ["Our DFT code, r²SCAN+U single point with density of states, 2 runs (22 atoms, 300 k-points, 1,296-point k-mesh for the density of states, spin-polarised): 75 to 82 s each on 16 vCPUs (AMD EPYC).", "Of these, the runs added for the analysis of the shells (methods run: r²SCAN+U) used 22 vCPU-minutes.", "Of these, the runs added for the analysis of the Fermi level (methods run: r²SCAN+U) used 20 vCPU-minutes.", "A calculation may also rest on runs that weren't added for it."]}}